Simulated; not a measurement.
{"formula": "Si(SO4)2", "space_group": "C2/m", "property": "spin–orbit splittings at the band edges", "method": {"name": "r²SCAN with spin–orbit coupling", "program": "dft", "known_error": "In our tests on 11 semiconductors with no atom heavier than tellurium, r²SCAN's split-off energies were typically 5% under the measured ones (in Carrier and Wei, arXiv:cond-mat/0403409), while its gaps are usually too narrow, and its spin splittings have had only one test against measurement (Sakano et al., arXiv:1205.3005)."}, "notes": ["The bands, and so the gap, were made self-consistent with spin–orbit coupling, with no atom moved.", "The crystal has an inversion, which with time reversal keeps every level twofold, so no band's spins are split.", "Coordinates of k are in the reciprocal axes of the conventional cell.", "The remaining notes are on the crystal's structure and ground state.", "The gap in r²SCAN+rVV10 is typically 20 to 30% too narrow, by our tests."], "caution": "The crystal's structure or ground state is in some doubt; see the notes after the results.", "values": {"r²SCAN_gap_without_the_coupling_eV": 6.15, "r²SCAN_gap_with_the_coupling_eV": 6.15, "valence_top_at": "zone-boundary point k = (0, 0, 0.5)", "conduction_bottom_at": "Γ", "valence_spin_splitting_meV": 0, "valence_spin_splitting_coefficient_α_eV_Å": 0, "conduction_spin_splitting_meV": 0, "conduction_spin_splitting_coefficient_α_eV_Å": 0}, "structure": {"cell": {"a": 8.756, "b": 6.89, "c": 4.324, "beta": 96.12}, "sites": [["Si", "2a", 0, 0, 0], ["S", "4i", 0.1969, 0, 0.65], ["O", "4i", 0.1589, 0, 0.3065], ["O", "4i", 0.357, 0, 0.7303], ["O", "8j", 0.1071, 0.1643, 0.7921]], "relaxed_in": "r²SCAN+rVV10", "starting_structure": "a calculated one from the Alexandria database"}, "ground_state": {"method": "r²SCAN+rVV10", "program": "dft", "energy_above_hull_meV_per_atom": 96, "magnetic_order": "none"}, "notes_on_the_results": {"notes": ["Without the coupling, the valence edge at the zone-boundary point k = (0, 0, 0.5) has three levels within 230 meV. With it, the second pair of levels there lies 140 meV lower than the first, and the third 231 meV lower. The closest fit to one threefold level has a split-off energy of 13 meV. That doesn't count as a value, since unrelated levels can fit so small an energy by chance.", "Without the coupling, the conduction edge isn't a threefold level that lies clear of the other bands, so it gets no split-off energy.", "The remaining notes are on the crystal's structure and ground state.", "The crystal's relaxation moved far from the starting structure.", "The crystal lies 96 meV per atom above another structure of this formula, one from our own calculations in space group R-3, whose strongest bonds, judged by their lengths, form layers."]}, "run_times": {"this_property": ["r²SCAN single point, 2 runs (11 atoms): 8 s (64 k-points) and 16 s (324 k-points) on 4 vCPUs (AMD EPYC).", "r²SCAN single point with band energies, 2 runs (11 atoms, 64 k-points): 8 s (bands at 10 k-points) and 18 s (bands at 133 k-points) on 4 vCPUs (AMD EPYC).", "r²SCAN+SOC single point with band energies (11 atoms, 64 k-points, with a search for the band edges over many further k-points): 8 s on 16 vCPUs (AMD EPYC).", "Together these used 5.5 vCPU-minutes."]}}